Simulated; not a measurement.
{"formula": "BaPd2Zn2", "space_group": "Fddd", "property": "optical response and colour of a metal", "method": {"name": "r²SCAN", "program": "dft", "known_error": "In our tests on 21 metals, its reflectance near 633 nm missed the measured one by 4 percentage points in the median, but by 19 to 28 in copper, TiN and AuAl₂, and in an earlier test by 38 in VN."}, "notes": ["The spectrum is that of independent particles, without local fields or spin–orbit coupling. The free electrons' damping isn't calculated, but taken as 0.1 eV. The transitions between bands are smeared by 0.1 eV, and their lifetimes, which would smooth peaks and dips, are left out.", "A reflectance is a flat surface's at normal incidence, and the colour is that of its mirror reflection in daylight. They and ε are means over polarisations. The film is free-standing and has that mean ε, and the sunlight is AM1.5G. The sphere is far smaller than the wavelength, and a value for a range is a mean over photon energy.", "The lowest plasmon is taken as the first energy at which ε₁ rises through zero with an ε₂ under 2, or under 5 if that zero is sharp. The strongest peak of energy loss can lie far higher. Over 8 eV ε₁ often grazes zero, so the plasmon can be many eV wide, and another zero could have counted. Its energy hasn't been tested against measurement."], "structure": {"origin_choice": 2, "cell": {"a": 5.945, "b": 10.306, "c": 14.63}, "sites": [["Ba", "8a", 0.125, 0.125, 0.125], ["Pd", "16g", 0.125, 0.125, 0.5005], ["Zn", "16f", 0.125, 0.455, 0.125]], "relaxed_in": "r²SCAN", "starting_structure": "a calculated one from the Alexandria database"}, "values": {"unscreened_plasma_energy_of_free_electrons_eV": 3.56, "least_unscreened_plasma_energy_over_polarisations_eV": 2.63, "polarisation_of_plasmon_and_onset": "along c", "lowest_plasmon_eV": 9.28, "interband_onset_eV": null, "reflectance_percent": {"450 nm": 44, "550 nm": 53, "633 nm": 58, "650 nm": 59}, "permittivity_at_633_nm": {"ε1": -4.1, "ε2": 14}, "interband_ε2": {"0.5 eV": 58, "0.75 eV": 31, "1 eV": 21, "1.25 eV": 19, "1.5 eV": 17, "2 eV": 14, "3 eV": 7.7, "5 eV": 4.2}, "plasmonic_quality_−ε1/ε2_at_633_nm": 0.28, "colour_CIELAB": {"L*": 78, "a*": 1, "b*": 9, "C*": 9}, "sunlight_absorbed_by_an_opaque_piece_percent": 43, "daylight_through_a_10_nm_film_percent": 36, "width_of_hyperbolic_range_eV": 0.0, "absorption_of_a_small_sphere_in_water_um2_per_um3": {"400 to 700 nm": 27, "700 to 1350 nm": 5.9}, "mean_interband_ε2_from_800_to_2500_nm": 26}, "ground_state": {"method": "r²SCAN", "program": "dft", "energy_above_hull_meV_per_atom": 34, "magnetic_order": "none"}, "notes_on_the_results": {"notes": ["The free electrons' plasma energy is 3.56 eV (2.8 along a, 2.6 along b and 4.8 along c). The plasmon is given for light polarised along c, where the crystal conducts best. That polarisation's ε₁ first rises through zero at 6.92 eV, but with an ε₂ of 2.3 that is too damped to count as a plasmon. With such a loss a zero counts only if its width is under a fifth of its energy, and this one's width is 5.05 eV. The lowest zero that is sharp, or has little loss, is the plasmon at 9.28 eV.", "For light polarised along c, the ε₂ of the transitions between bands is already over 1 at 0.3 eV, the lowest energy that is looked at, so no onset is given. A clear window, in which it stays under 1 just above the plasmon, is looked for only where the plasmon lies under 5 eV.", "At 633 nm, by axis, ε is −0.46 + 15i along a, −4.0 + 20i along b and −7.8 + 7.4i along c. Depending on the polarisation, it reflects 50% along a, 58% along b and 66% along c, a contrast of 16 points.", "The absorption of a small sphere of it in water has no strong, clear peak between 0.5 and 5 eV, but rises to 89 μm² per μm³ by 5 eV. The sphere's plasmon needs ε₁ near −3.5 and a small ε₂.", "From 0.67 eV to 1.91 eV, ε₁ is negative for one polarisation and positive for another, and that is the widest of several such stretches. But to count as hyperbolic it has to be larger in size than ε₂ in both, and no such range is 0.05 eV wide. Within that stretch it comes nearest at 1.28 eV, where ε is 1.8 + 18i along a, 8.0 + 21i along b and −23 + 19i along c."]}, "run_times": {"this_property": ["r²SCAN single point with independent-particle optics (10 atoms, 324 k-points, 165 bands, k·p interpolation between the k-points): 3.6 min on 4 vCPUs (AMD EPYC)."]}}